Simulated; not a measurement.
{"formula": "PdTiSe2", "space_group": "P2_1/c", "property": "band gap", "method": {"name": "HSE06, without phonons or spin–orbit coupling, but for the values that name the coupling", "program": "dft", "known_error": "In our tests on nine compounds of Pd, Pt or Ir without moments, none an oxide, fluoride or chloride, HSE06 missed the measured gap by 0.3 eV on average, either way."}, "notes": ["The change that spin–orbit coupling makes to the gap is from HSE06 made self-consistent with it."], "caution": "The crystal's structure or ground state is in some doubt; see the notes after the results.", "structure": {"cell": {"a": 7.533, "b": 6.397, "c": 7.935, "beta": 115.39}, "sites": [["Pd", "4e", 0.1183, 0.1622, 0.057], ["Ti", "4e", 0.0538, 0.5447, 0.822], ["Se", "4e", 0.21, 0.7009, 0.1665], ["Se", "4e", 0.3225, 0.2078, 0.3955]], "relaxed_in": "r²SCAN+rVV10", "starting_structure": "a guess, made by putting other elements into a known structure and scaling its cell"}, "values": {"band_gap_eV": 0.46, "gap_type": "direct", "valence_top_at": "Γ", "conduction_bottom_at": "Γ", "least_direct_gap_eV": 0.46, "band_gap_with_spin_orbit_eV": 0.46, "least_direct_gap_with_spin_orbit_eV": 0.46}, "ground_state": {"method": "r²SCAN+rVV10", "program": "dft", "energy_above_hull_meV_per_atom": 128, "band_gap_eV": 0.0, "magnetic_order": "none"}, "notes_on_the_results": {"notes": ["The remaining notes are on the crystal's structure and ground state.", "The ground state's bands, in r²SCAN+rVV10, touch or overlap only slightly, and that functional can close a real gap."]}, "run_times": {"this_property": ["HSE06 single point with band energies, 2 runs (16 atoms, 60 k-points): 53 s (bands at 6 k-points) and 1.8 min (bands at 7 k-points) on 32 vCPUs (Intel Xeon).", "HSE06 single point with band energies, 4 runs (16 atoms): from 32 s (18 k-points, bands at 8 k-points) to 78 s (18 k-points, bands at 7 k-points) on 16 vCPUs (Intel Xeon), summing to 3.6 min.", "HSE06 single point (16 atoms, 60 k-points): 83 s on 32 vCPUs (Intel Xeon).", "HSE06 single point, 2 runs (16 atoms): 33 s (18 k-points) and 50 s (3×3×3 k-mesh) on 16 vCPUs (Intel Xeon).", "r²SCAN+SOC single point with band energies (16 atoms, 90 k-points, with a search for the band edges over many further k-points): 91 s on 16 vCPUs (Intel Xeon).", "HSE06+SOC single point (16 atoms, 3×3×3 k-mesh): 2.9 min on 32 vCPUs (Intel Xeon).", "HSE06+SOC single point with band energies (16 atoms, 3×3×3 k-mesh, bands at 7 k-points): 7.2 min on 16 vCPUs (Intel Xeon).", "r²SCAN single point (16 atoms, 30 k-points): 18 s on 4 vCPUs (Intel Xeon).", "r²SCAN single point (16 atoms, 256 k-points): 30 s on 16 vCPUs (Intel Xeon).", "r²SCAN single point with band energies, 2 runs (16 atoms, 120 k-points): 24 s (bands at 5 k-points) and 32 s (bands at 216 k-points) on 16 vCPUs (Intel Xeon).", "Together these used 7.8 vCPU-hours."]}}